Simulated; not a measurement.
{"formula": "GdMo2Al4", "space_group": "I4/mmm", "property": "plasma frequency and Fermi velocity", "method": {"name": "r²SCAN", "program": "The DFT code and BoltzTraP2 26.3.1", "known_error": "In our tests on 28 metals, its plasma frequencies missed the measured ones by 13% in the median and were mostly too high, most of all in the magnets Fe and FeSn, at 1.7 and 2.6 times the measured."}, "notes": ["BoltzTraP2 interpolated the bands from 163 irreducible k-points. The sums over the Fermi surface are at 300 K, without spin–orbit coupling. The plasma frequency is Drude's, unscreened. All electrons are taken to have one mean free path λ, which isn't calculated. Correlations that make electrons heavier are left out.", "These are the figures of the magnetic order that is given, and can change much with that order.", "The remaining notes are on the crystal's structure and ground state.", "r²SCAN can choose the wrong magnetic order in a metal."], "values": {"plasma_frequency_eV": 3.51, "rms_fermi_velocity_1e5_m_per_s": 4.09, "resistivity_times_mean_free_path_1e-16_ohm_m2": 17.7, "lowest_plasma_frequency_eV": 3.28, "highest_plasma_frequency_eV": 3.62, "resistivity_times_mean_free_path_along_best_axis_1e-16_ohm_m2": 15.7, "resistivity_times_mean_free_path_along_worst_axis_1e-16_ohm_m2": 23.8, "spin_polarisation_of_current_percent": -7}, "structure": {"cell": {"a": 6.739, "c": 5.337}, "sites": [["Gd", "2a", 0, 0, 0], ["Mo", "4d", 0, 0.5, 0.25], ["Al", "8h", 0.3058, 0.3058, 0]], "relaxed_in": "r²SCAN", "starting_structure": "a calculated one from the Open Quantum Materials Database"}, "ground_state": {"method": "r²SCAN", "program": "dft", "energy_above_hull_meV_per_atom": 27, "magnetic_order": "ferromagnetic"}, "notes_on_the_results": {"notes": ["The plasma frequency is 3.62 eV in the ab plane and 3.28 along c, with a root mean square of 3.51.", "The resistivity times λ is 15.7 × 10⁻¹⁶ Ω m² in the ab plane and 23.8 along c, with a harmonic mean of 17.7.", "The mean plasma frequency is 2.39 eV for the majority spin and 2.57 eV for the minority spin, which add in squares. In these sums the two spins have 0.30 and 0.19 states per eV and atom, with root-mean-square velocities of 3.57 and 4.82 × 10⁵ m/s. With one relaxation time, the current's spin polarisation is 7%, in favour of the minority spin."]}, "run_times": {"this_property": ["r²SCAN single point with band energies, 3 runs (7 atoms, 9×9×9 k-mesh, spin-polarised): from 9 s (bands at 75 k-points) to 16 s (bands at 320 k-points) on 16 vCPUs (AMD EPYC), summing to 36 s.", "BoltzTraP2, band interpolation and Boltzmann transport, 2 runs (7 atoms, 9 bands): 7 s (75 irreducible k-points) and 8 s (163 irreducible k-points) on 4 vCPUs (AMD EPYC).", "Together these used 11 vCPU-minutes."]}}